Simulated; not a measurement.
{"formula": "HgCd2S3", "space_group": "Cmc2_1", "property": "point defect", "of": {"defect": "interstitial H"}, "method": {"name": "DD-RSH-CAM supercell at one k-point, with the atoms held where r²SCAN+rVV10 left them after a search in PBEsol, and corrected for its size", "program": "VASP 6.6.1, with our DFT code for the band gap and the permittivities, and pydefect 0.10.1 for the correction", "known_error": "Hydrogen's levels were 0.13 eV from measured ones on average in eight semiconductors."}, "notes": ["Charges from +1 to −1 were calculated, in a supercell of 48 atoms whose images lie 9.9 Å apart. There, at one mean-value k-point, away from Γ, VASP relaxed twelve defect structures with PBEsol, and then, with r²SCAN+rVV10, the best at each charge that the defect held. A relaxation stops, often at its first step in the second functional, once it is predicted to gain under 4 meV more in the first or 8 meV in the second, and that gain is counted. One that runs out of steps may have up to 50 meV left. The size correction (after Kumagai and Oba) uses a static permittivity of 11.0 to 12.2 by axis.", "VASP then ran DD-RSH-CAM on four of the defect's structures and on the perfect cell, with the atoms held. Those are the states that were stable in r²SCAN or might become so, and the hybrid hasn't tested any other charge. The valence-band top is the perfect cell's highest level, moved by r²SCAN's step from its k-point to the true top, and the gap of 2.1 eV is DD-RSH-CAM's by our DFT code. These values leave out spin–orbit coupling, which narrows the ground state's gap by 0.02 eV. DD-RSH-CAM's share of exact exchange falls from 100% at short range to 16% at long range, which is the inverse of the crystal's electronic permittivity, and is half way between at 0.4 Å.", "Only its likeliest places were calculated, so a lower one may have been missed. Only the nearest neighbours are listed, so longer bonds may be left out.", "A shallow level's depth isn't the hybrid's own, since the model takes its mass and permittivity from the study in r²SCAN.", "The remaining notes are on the crystal's structure and ground state.", "Without spin–orbit coupling, a narrow gap in r²SCAN+rVV10 of a compound of Sb, Te, Hg or Tl can be too wide as well as too narrow."], "caution": "Some of these results are doubtful; see the notes after them.", "structure": {"cell": {"a": 12.447, "b": 7.189, "c": 6.767}, "sites": [["Hg", "4a", 0, 0.1678, 0], ["Cd", "8b", 0.1669, 0.3331, 0.4997], ["S", "4a", 0, 0.1683, 0.6216], ["S", "8b", 0.1679, 0.3351, 0.125]], "relaxed_in": "r²SCAN+rVV10", "starting_structure": "a calculated one from the Alexandria database"}, "values": {"host_band_gap_eV": 2.06, "stable_charges": [1, 0], "transition_levels": [{"charges": "+1/0", "above_valence_band_eV": 2.04, "below_conduction_band_eV": 0.01, "kind": "shallow donor"}]}, "ground_state": {"method": "r²SCAN+rVV10", "program": "our DFT code", "energy_above_hull_meV_per_atom": 17, "magnetic_order": "none"}, "notes_on_the_results": {"notes": ["As the Fermi level rises through the gap, the defect's charge goes from +1 to 0. (+1/0) is shallow: no deeper state of its electron was found, and a hydrogen-like model with a calculated band mass of 0.13 free-electron masses binds it by roughly 0.014 eV. No negative state was found to be stable in the gap (though the crossing (+1/−1) lies only 0.39 eV inside the conduction band).", "Counting from the valence-band top, the study from r²SCAN+rVV10's energies, in HSE06's gap of 1.6 eV, has (+1/0) shallow, about 0.014 eV from the conduction-band bottom by a hydrogen-like model.", "At a charge of +1, it has 1 S at 1.32 Å.", "These further numbers aren't settled. Another state at a charge of 0 isn't counted, since some of the charge is in a band. If it is counted, then by DD-RSH-CAM's own states, at +1, 0 and −1, (+1/0) lies 0.64 eV inside the conduction band. The energy of so spread an electron depends on the cell. At its one k-point, the perfect crystal's lowest empty level lies 1.07 eV above the conduction-band bottom, and the electron gains up to 0.27 eV by exchange with itself."]}, "run_times": {"this_property": ["Our DFT code, r²SCAN DFPT permittivity and Born charges with their ground state (12 atoms, 96 k-points, 336-point k-mesh for the density and further k-points of its own for the field's response): 2.5 min on 16 vCPUs (AMD EPYC).", "Our DFT code, RPA@r²SCAN dielectric matrix at one q-point with its ground state (12 atoms, 4 k-points, 1,263 empty bands, 150 eV screening cutoff): 70 s on 16 vCPUs (Intel Xeon).", "Our DFT code, DD-RSH-CAM single point (12 atoms, 64 k-points): 2.5 min on 16 vCPUs (Intel Xeon).", "Our DFT code, r²SCAN single point, 2 runs (12 atoms): 9 s (36 k-points) and 24 s (128 k-points) on 4 vCPUs (AMD EPYC).", "Our DFT code, r²SCAN single point with band energies, 2 runs (12 atoms, 36 k-points): 11 s (bands at 4 k-points) and 29 s (bands at 55 k-points) on 4 vCPUs (AMD EPYC).", "Our DFT code, HSE06 single point (12 atoms, 64 k-points): 2.5 min on 16 vCPUs (Intel Xeon).", "Our DFT code, r²SCAN single point with band energies (12 atoms, 64 k-points, bands at 4 k-points): 25 s on 4 vCPUs (Intel Xeon).", "Our DFT code, r²SCAN DFPT Γ-point phonons, permittivity and Born charges with their ground state (12 atoms, 96 k-points, 336-point k-mesh for the density and further k-points of its own for the field's response): 4.8 min on 16 vCPUs (Intel Xeon).", "pydefect, finite-size charge corrections, 14 runs: 2 to 3 s each on 4 vCPUs, summing to 29 s.", "Its runs, timed or not, include those on the perfect crystal, and the semilocal search for the defect's structures."]}}